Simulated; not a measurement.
{"formula": "PdPtAgZn", "space_group": "P4mm", "property": "surface energy and work function", "of": {"face": "(0 0 1)", "terminations": ["Pd, with Zn at 1.60 Å beneath it as cut", "Ag, with Pt at 2.00 Å beneath it as cut"]}, "method": {"name": "r²SCAN on a slab", "program": "dft", "known_error": "In our r²SCAN tests, work functions were 0.2 eV too low on average and up to 0.7 (37 faces of 16 crystals), and five elements' mean surface energies within 21% of measurement; compounds' are untested."}, "notes": ["The surface stress is rough: in our test on one face of a metal, it went from 0.8 to 1.9 N/m with the mesh and the thickness.", "The cut breaks 47.7 Pd–Ag (2.84 Å) bonds per nm², for the two new faces together.", "The slab's two sides differ, so its energy and stress are their means, and any pair of numbers is in the order of the terminations.", "The slab is bare and stoichiometric. A learned potential (PET-OMat) chose its cut and starting positions, from which r²SCAN relaxed it, with its middle held. A reconstruction may have been missed, and no other thickness was tried.", "The values leave out spin–orbit coupling."], "values": {"mean_surface_energy_J_per_m2": 1.38, "work_function_eV": [4.8, 4.23], "mean_tensile_surface_stress_averaged_over_directions_N_per_m": 1.3, "outer_atoms_move_out_from_slab_middle_A": [{"Pd": -0.02}, {"Ag": -0.04}]}, "structure": {"cell": {"a": 2.897, "c": 7.178}, "sites": [["Pd", "1a", 0, 0, 0], ["Pt", "1a", 0, 0, 0.4472], ["Ag", "1b", 0.5, 0.5, 0.7264], ["Zn", "1b", 0.5, 0.5, 0.2227]], "relaxed_in": "r²SCAN", "starting_structure": "a calculated one from the Alexandria database", "slab": {"atoms": 8, "thickness_A": 14.4, "surface_cell": {"a": 2.9, "b": 2.9, "gamma": 90.0}}}, "ground_state": {"method": "r²SCAN", "program": "dft", "energy_above_hull_meV_per_atom": 12, "magnetic_order": "none"}, "notes_on_the_results": {"notes": ["Another cut of this face gives 1.41 J/m², as the mean of its two sides."]}, "run_times": {"this_property": ["The learned potential PET-OMat, first guess at the structure, which DFT may not use (4 atoms): 10 s on 4 vCPUs (Intel Xeon).", "The learned potential PET-OMat, screening and relaxations of candidate slabs, 4 runs (at most 112 atoms): from 23 s (1 face) to 2.6 min (14 faces) on 16 vCPUs (AMD EPYC), summing to 4.3 min.", "r²SCAN relaxation in a fixed cell, 2 runs (8 atoms, 169 k-points, cell with vacuum): 42 s (3 steps) and 44 s (4 steps) on 4 vCPUs (Intel Xeon).", "r²SCAN relaxation in a fixed cell, 4 runs (cell with vacuum): from 26 s (20 atoms, 78 k-points, 5 steps) to 86 s (48 atoms, 39 k-points, 4 steps) on 16 vCPUs, summing to 3.9 min.", "r²SCAN single point, 7 runs: from 51 s (8 atoms, 361 k-points, cell with vacuum) to 3.5 min (8 atoms, 1,900 k-points) on 4 vCPUs (Intel Xeon), summing to 12 min.", "r²SCAN single point, 4 runs (cell with vacuum): from 35 s (24 atoms, 133 k-points) to 99 s (48 atoms, 76 k-points) on 16 vCPUs, summing to 4.2 min.", "Together these used 4.2 vCPU-hours.", "These runs were for 6 cuts of its faces together."]}}